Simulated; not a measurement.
{"material": "amorphous P₅Se₆₈S₂₇", "nominal_atomic_percent": {"P": 5.0, "S": 27.0, "Se": 68.0}, "how_its_cells_were_made": "A learned potential (a NEP) cooled 6 melts of about 100 atoms (starting temperature 1200 K) at 0.7 K/ps, under 0.3 GPa, and another, PET-MAD, annealed them. VASP, in r²SCAN+rVV10 without spin, then relaxed each glass's atoms and volume at 0 K. The melts were cooled under a load, which was chosen to bring six trial glasses near their measured densities. So fast a quench leaves more disorder than a real glass has, and the composition may really crystallise or unmix.", "cell": "Number 6 of 6. One cell's values scatter about the glass's.", "atoms_in_the_cell": {"P": 6, "S": 27, "Se": 69}, "structure": {"method": "A learned potential's quench, last relaxed in r²SCAN+rVV10 by our DFT code.", "cubic_cell_side_angstrom": 14.59, "positions_angstrom": {"P": [[3.84, 4.18, 6.23], [14.27, 0.57, 2.78], [13.26, 2.46, 0.34], [5.62, 13.03, 8.06], [3.0, 9.76, 2.25], [4.97, 10.19, 8.11]], "S": [[1.75, 4.55, 6.52], [5.2, 1.4, 5.47], [8.04, 0.55, 10.13], [13.58, 14.09, 4.49], [2.24, 5.78, 9.76], [3.35, 2.11, 5.92], [14.4, 9.3, 13.2], [6.71, 11.66, 13.23], [13.51, 0.66, 10.46], [7.5, 13.63, 7.36], [7.18, 0.35, 13.56], [8.56, 1.91, 5.57], [4.68, 0.03, 8.62], [5.88, 11.49, 9.51], [4.01, 13.39, 12.03], [1.53, 3.98, 10.41], [4.0, 5.88, 12.45], [0.96, 1.97, 3.04], [11.93, 11.64, 2.5], [14.26, 1.08, 8.57], [5.84, 8.53, 7.67], [0.68, 12.92, 4.76], [9.0, 0.29, 14.5], [6.51, 9.66, 13.36], [4.74, 11.71, 6.64], [10.36, 3.02, 9.43], [4.86, 5.03, 4.83]], "Se": [[9.93, 3.69, 13.71], [11.1, 10.5, 4.23], [10.35, 6.82, 1.93], [1.68, 13.69, 6.52], [9.34, 3.66, 4.49], [11.92, 7.06, 3.56], [11.52, 12.18, 9.48], [3.89, 0.98, 12.22], [8.46, 6.66, 4.96], [11.07, 9.63, 14.33], [4.7, 12.47, 13.93], [5.54, 8.83, 4.51], [10.22, 0.96, 10.24], [2.54, 14.09, 1.0], [5.68, 14.46, 2.29], [10.57, 7.07, 5.68], [0.45, 7.89, 11.62], [14.25, 4.16, 11.53], [8.28, 6.43, 12.27], [12.21, 1.13, 1.92], [14.22, 8.78, 9.59], [1.44, 6.34, 7.74], [8.36, 11.82, 6.41], [10.48, 5.89, 12.98], [4.9, 9.28, 11.77], [1.57, 10.57, 13.61], [13.56, 5.97, 0.09], [5.19, 9.07, 2.14], [7.85, 9.0, 4.51], [2.07, 11.63, 9.68], [12.59, 10.81, 5.98], [0.37, 13.44, 1.35], [7.81, 4.83, 10.66], [0.47, 14.34, 11.74], [7.24, 5.41, 1.77], [5.4, 1.97, 3.33], [2.92, 9.59, 8.86], [12.04, 13.35, 13.08], [0.7, 4.89, 13.61], [10.05, 0.28, 5.23], [10.61, 7.67, 10.03], [5.06, 4.24, 13.46], [13.98, 8.89, 6.1], [9.39, 11.21, 9.67], [7.2, 1.7, 11.8], [7.57, 12.26, 4.26], [13.65, 3.17, 8.21], [4.72, 4.29, 8.32], [5.35, 7.12, 11.13], [1.94, 8.06, 3.37], [9.97, 12.89, 14.19], [3.84, 13.18, 2.84], [12.89, 10.19, 1.19], [0.5, 12.4, 8.18], [12.75, 4.25, 1.59], [1.62, 9.19, 5.42], [6.95, 3.77, 7.73], [12.44, 11.61, 11.57], [11.82, 2.48, 13.13], [5.1, 4.65, 1.19], [2.94, 8.99, 0.11], [1.66, 1.27, 13.08], [9.5, 8.97, 1.33], [11.42, 2.92, 7.51], [8.12, 5.66, 8.39], [8.72, 3.61, 2.21], [9.46, 9.14, 8.58], [9.27, 13.73, 3.4], [12.61, 7.18, 8.95]]}}, "density": {"method": "The volume that VASP's r²SCAN+rVV10 gave after the learned potential's quench.", "known_error": "It was about 4% under the measured density in 32 chalcogenide glasses and films.", "g_per_cm3": 3.48}, "thermal_conductivity": {"method": "Calculated by the harmonic theory of Allen and Feldman, in r²SCAN+rVV10 without spin, by our plane-wave PAW DFT code. That relaxed the cell's atoms again at its volume, to 0.003 eV/Å, and found its force constants by perturbation theory, at 300 eV and Γ. They were interpolated to 4×4×4 wavevectors, with the long-ranged forces of the Born charges. A mode's diffusivity sums its couplings to the others by the heat flux, and we gave that sum's delta function a Gaussian's standard deviation of 0.41 meV, which is four spacings of the lower half of the modes. The modes have Bose–Einstein statistics, and the structure is frozen at every temperature. Anharmonicity, the long free paths of sound waves, any electrons' heat and a film's interfaces are left out.", "known_error": "It usually reads low, and it failed its check on changes. For about 35 chalcogenide glasses and films at room temperature, it gave a median of about 0.75 of the measured value, and 0.6 to 1.15 for eight in ten. Most bulk selenides read about 0.7, as did Ge₂Sb₂Te₅, the best-measured film, while one laboratory's films and two Te-rich glasses mostly read high. It followed the changes among bulk Ge–Ga–Se glasses, but among like tellurides it did worse than assuming none. Other temperatures are unchecked, and many such glasses soften or crystallise below 600 K.", "at_300_k_w_per_m_k": 0.119, "along_x_y_and_z_at_300_k_w_per_m_k": [0.123, 0.112, 0.123], "by_temperature_w_per_m_k": {"100 K": 0.112, "150 K": 0.116, "200 K": 0.118, "250 K": 0.119, "300 K": 0.119, "400 K": 0.12, "500 K": 0.12, "600 K": 0.12}}, "dielectric_response": {"method": "Perturbation theory in r²SCAN+rVV10 by our DFT code, on one shifted k-point, with the ions' part from the harmonic modes at Γ. One soft mode can dominate that part in a cell.", "known_error": "These weren't checked against measurements, and defect levels in a quenched cell's gap can inflate them. In 99 chalcogenide cells the electronic constant was a median 6% above that of a method in VASP, and the static one 9%.", "electronic_dielectric_constant": 6.1, "static_dielectric_constant": 7.14, "mean_born_charges_e": {"P": 1.97, "S": -0.45, "Se": 0.01}}, "run_times": ["r²SCAN+rVV10 relaxation, perturbation theory with a field and Allen–Feldman sums in our DFT code (102 atoms): 1,266 s on 16 vCPUs (AMD EPYC)."]}